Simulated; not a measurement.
{"formula": "Ni5Zn2Si", "space_group": "I4/mmm", "property": "relaxed structure and formation energy", "method": {"name": "r²SCAN", "program": "dft", "known_error": "On alloys and other crystals with few anions or none in our tests, it missed measured formation enthalpies by 0.05 eV per atom and volumes by 1.5% on average. Its competing phases and elements may have used one too. Put on one zero, their energies agreed within 0.13 meV per atom in nine of ten, but about one magnetic run in fifty ended in another state."}, "notes": ["A learned potential took the relaxation's first steps, and DFT finished it. No distortion of lower symmetry was looked for, except any that an order of spins or orbitals brings, so the crystal may be unstable against one.", "The hull is built from a list of measured and predicted phases of these elements, in the same method. Most of those were relaxed by a learned potential and then loosely by DFT, which in a few left the potential's cell as it was.", "In our tests the cohesive energies of 22 transition metals missed by 0.4 eV per atom on average, and a compound carries its elements' errors in proportion.", "The states at the Fermi level are averaged over about 0.1 eV.", "A label such as Ni1 counts that element's sites, in the structure's order.", "The formation energy is relative to ferromagnetic fcc Ni, hcp Zn and diamond Si.", "Our list of phases has no other structure of this formula, so none was compared."], "structure": {"cell": {"a": 3.671, "c": 13.079}, "sites": [["Ni", "2a", 0, 0, 0], ["Ni", "8g", 0, 0.5, 0.1183], ["Zn", "4e", 0, 0, 0.2473], ["Si", "2b", 0, 0, 0.5]], "relaxed_in": "r²SCAN", "before_relaxation": {"source": "a calculated one from the Alexandria database", "space_group": "I4/mmm", "cell": {"a": 3.725, "c": 13.217}, "sites": [["Ni", "2a", 0, 0, 0], ["Ni", "8g", 0, 0.5, 0.1177], ["Zn", "4e", 0, 0, 0.247], ["Si", "2b", 0, 0, 0.5]]}}, "values": {"formation_energy_eV_per_atom": -0.306, "energy_above_hull_meV_per_atom": 39, "cohesive_energy_eV_per_atom": 4.17, "band_gap_eV": 0.0, "states_at_fermi_level_per_eV_per_atom": 0.51, "unenhanced_sommerfeld_coefficient_mJ_per_K2_per_mol_of_atoms": 1.2, "density_g_per_cm3": 8.52, "volume_Å3_per_atom": 11.02, "magnetic_order": "none", "dimensions_of_bonding": 3, "is_polar": false, "nearest_neighbours_Å": {"Ni–Ni": 2.4, "Ni–Si": 2.4, "Ni–Zn": 2.49}, "neighbours": {"Ni1": "8 Ni at 2.40 Å and 4 Si at 2.60 Å [cuboctahedron]", "Ni2": "6 Ni (2 at 2.40 and 4 at 2.60 Å), 2 Si at 2.40 Å and 4 Zn (2 at 2.49 and 2 at 2.54 Å) [cuboctahedron]", "Zn": "8 Ni (4 at 2.49 and 4 at 2.54 Å) and 4 Zn at 2.60 Å [cuboctahedron]", "Si": "12 Ni (8 at 2.40 and 4 at 2.60 Å) [cuboctahedron]"}, "shortest_distances_of_other_pairs_Å": {"Zn–Si": 3.31, "Si–Si": 3.67}, "lowest_mixture_of_other_formulas": [{"formula": "Ni3Si", "space_group": "Pm-3m", "share_of_atoms": 0.5, "formation_energy_eV_per_atom": -0.437, "structure_is_from": "the Materials Project"}, {"formula": "NiZn", "space_group": "P4/mmm", "share_of_atoms": 0.5, "formation_energy_eV_per_atom": -0.254, "structure_is_from": "the Materials Project"}], "energy_above_that_mixture_meV_per_atom": 39}, "notes_on_the_results": {"notes": ["The relaxed crystal is itself among the listed phases, one from Alexandria.", "No lower state came from starting with parallel or opposed spins."]}, "run_times": {"relaxation_and_ground_state": ["The learned potential PET-OMat, first guess at the structure, which DFT may not use (8 atoms): 14 s on 4 vCPUs (AMD EPYC).", "r²SCAN single point, 9 runs: from 8 s (8 atoms, 400 k-points, light settings) to 33 s (16 atoms, 196 k-points, spin-polarised, light settings) on 4 vCPUs (AMD EPYC), summing to 1.9 min.", "r²SCAN single point, 2 runs (16 atoms, spin-polarised, light settings): 16 s (200 k-points) and 21 s (288 k-points) on 16 vCPUs (AMD EPYC).", "r²SCAN relaxation (8 atoms, 400 k-points, 7 steps): 18 s on 4 vCPUs (AMD EPYC).", "r²SCAN single point with band energies (8 atoms, 512 k-points, bands at 223 k-points): 20 s on 4 vCPUs (AMD EPYC).", "Together these used 21 vCPU-minutes."]}}